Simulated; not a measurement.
{"property": "hyperfine couplings of a paramagnetic defect, as ESR and ENDOR would see them", "host": "diamond", "formula": "C", "defect": "F on a site of C", "symbol": "F_C", "charge": -1, "spin_S": "1", "method": "Every coupling is calculated by DFT, and not measured, in the plane-wave PAW program VASP 6.6.1 (a patched build), with the tensors as in Szász, Hornos, Marsman and Gali (Phys. Rev. B 88, 075202). Each is under its method's name: the screened hybrid HSE06; DD-PBE0, an unscreened hybrid with a share of 1/ε∞ = 0.173 of exact exchange (with ε∞ from r²SCAN in our DFT code); the meta-GGA r²SCAN; or the GGA PBEsol. With less exact exchange a trapped carrier tends to spread further. The cell has 216 sites, on r²SCAN's lattice from our DFT code, with the Γ point alone, a cutoff of 400 eV and the PAW files C and F. The starting structure and the spin came from an earlier search over sites, shapes and spins, in r²SCAN and HSE06 in our DFT code. HSE06 relaxed it at that spin, aiming at forces under 0.05 eV/Å. Each method was then made self-consistent at that one structure and spin, from HSE06's orbitals. The contact term includes VASP's perturbative term for the core's polarisation at C and F, which VASP finds with a GGA's potential in every method. The calculation is scalar-relativistic, with no spin–orbit coupling, and so has no g shift and no orbital term. It has no vibrations either. Nuclear spins, moments and abundances are from EasySpin's table, after Stone (IAEA INDC(NDS)-0658 and 0650).", "lab_check": "For nuclei other than transition-metal guests' own, the method passed its check against 73 measured couplings of 45 centres: HSE06's median error in a coupling's size was 7%, with 65 within 30%. DD-PBE0's was 7%, r²SCAN's 10% and PBEsol's 19%. HSE06's median error in 16 measured quadrupole couplings' sizes was 8%, and 58 of 71 centres had the point group of their source's model. Signs weren't checked, and many of the measured values were read from abstracts or from others' tables. Another 8 measured centres have no finished calculation.", "known_error": "In tests in HSE06 on a few centres, the largest coupling of the atom with the most spin changed by up to 7% in a cell twice as large (5 centres, in SiC, AlN, Si₃N₄ and HfO₂), by up to 3% with a higher cutoff and finer grids (9 centres), and by under 1% when relaxed further (10). In the first two of those tests, weaker couplings changed by up to 11% and 6%. All of those were at the Γ point. For five more centres in smaller cells of InGaZnO₄, In₂O₃ and ZnO, three of them at a mean-value point, the higher cutoff and finer grids changed none by over 4%. In narrower gaps the spin reaches further, and the errors are larger: for Se⁺ in Si, in PBEsol, 512 sites on a mesh changed the nearest Si's coupling by about 20%, and a weaker one by over a factor of two. Each PAW file was tested on a few small radicals or free ions, against all-electron X2C in PySCF in the same functional, with the coupling's operator by our own code. Each isotope below has VASP's error in a for the worst test with s-like spin, and for the worst with pure p or d spin, whose a comes from polarisation alone, where there was such a test. Those errors are percentages of the all-electron HSE06 value, and a positive one lies on the side away from zero. With p or d spin, much of r²SCAN's and PBEsol's difference from HSE06 in a is this error in the core's treatment, so b and the atoms' spins compare the functionals more fairly. The field gradients weren't tested in that way. Quadrupole couplings of B, Zn, Ga, Ge and In may be somewhat off. Searching 47 defects again, with three times the random moves, found a state that was over 0.1 eV lower at 5 of their 154 stable charges (3%), all in oxides.", "definitions": "Couplings are for H = S·A·I, with the state's whole spin S, and include the sign of the isotope's magnetic moment. The isotropic part a is the contact term. The axial part b is half of the dipolar principal value of largest size, so an axial tensor has a + 2b along its axis and a − b across it. At g = 2, 28.0 MHz splits a line by 1 mT. Vzz is the electric field gradient's principal value of largest size, and η is |Vxx − Vyy|/|Vzz|. In the methods other than HSE06, b and Vzz are from the principal values whose axes lie nearest to HSE06's. An atom's spin is the net spin, in electrons, of all the space that is nearer to it than to any other atom, so a vacancy's is shared among its neighbours. The parts by angular momentum are those within its PAW sphere, which misses much of a diffuse orbital and can take in some of a neighbour's. Places are in Å from the defect's middle. They and the axes are in the Cartesian frame of the primitive cell below. A small v is a vacancy.", "notes": ["Another state, with Sz = 0, was relaxed too, and in HSE06 lies 0.24 eV above this one. That one has opposed spins, and so is a mixture of spin states, whose own energies usually lie further apart."], "structure_in_HSE06": {"in_words": "One F lies 0.49 Å from a 4-fold site of C, with 1 C at 1.33 Å.", "atoms_as_element_x_y_z_spin": ["F 0.00 0.00 0.00 0.13", "C 0.77 0.77 0.77 -0.01", "C 0.73 -1.33 -1.33 0.50", "C -1.34 0.73 -1.33 0.50", "C -1.34 -1.33 0.73 0.50"]}, "spin_on_all_atoms_by_element": {"HSE06": {"C": 1.87, "F": 0.13}, "DD-PBE0": {"C": 1.87, "F": 0.13}, "r²SCAN": {"C": 1.87, "F": 0.13}, "PBEsol": {"C": 1.87, "F": 0.13}}, "isotopes": {"¹⁹F": {"I": "1/2", "γ/2π_MHz/T": 40.078, "natural_abundance_percent": 100.0, "tests_on_radicals": {"with s-like spin": {"all_electron_a_in_HSE06_MHz": 999, "VASP's_error_percent": {"HSE06": -1, "r²SCAN": 7, "PBEsol": 0}}, "with pure p spin": {"all_electron_a_in_HSE06_MHz": 153, "VASP's_error_percent": {"HSE06": 32, "r²SCAN": 205, "PBEsol": 59}}, "VASP's_error_in_b_in_HSE06_percent": 1}}, "¹³C": {"I": "1/2", "γ/2π_MHz/T": 10.708, "natural_abundance_percent": 1.07, "tests_on_radicals": {"with s-like spin": {"all_electron_a_in_HSE06_MHz": 288, "VASP's_error_percent": {"HSE06": 1, "r²SCAN": 9, "PBEsol": 5}}, "with pure p spin": {"all_electron_a_in_HSE06_MHz": 83.2, "VASP's_error_percent": {"HSE06": 5, "r²SCAN": 40, "PBEsol": 19}}, "VASP's_error_in_b_in_HSE06_percent": 3}}}, "about_the_shells": "No symmetry was imposed on the runs. The approximate point group has those of the crystal's operations that keep the nearby atoms within 0.07 Å (0.2 Å in a flexible network, if its bonds match), and the main spins and their couplings within 15%, in HSE06 or on a mesh if one was run. Spins and tensors are averaged over it, since the supercell and its k-point often have less symmetry than the defect. Where they split like nuclei by more than that, the group found is too low. A shell is the nuclei of one element that lie about as far from the defect's middle and whose principal values match within about 5% of the largest, by symmetry or by chance. Its values are their mean, and its place, neighbours and axis are those of one of them. Only the defect's own atoms, those with the most spin and the most strongly coupled are given, and none that lies nearly as close to the defect's image in the next cell. The values are for one frozen structure, whose spin can be gathered on fewer atoms than ESR finds. A real centre that hops or tunnels between like distortions shows their average, and one on another of the host's sites may differ.", "approximate_point_group": "C3v", "shells": [{"nucleus": "¹⁹F", "count": 1, "role": "the defect's own", "place_Å": "0.00 0.00 0.00", "from_the_nearest_atom_with_the_most_spin_Å": 2.02, "neighbours": "1 C at 1.33 Å", "spin_on_each_atom": {"HSE06": 0.128, "DD-PBE0": 0.129, "r²SCAN": 0.127, "PBEsol": 0.132}, "spin_in_its_sphere_in_HSE06": {"s": -0.001, "p": 0.101}, "isotropic_a_MHz": {"HSE06": -80.4, "DD-PBE0": -70.5, "r²SCAN": 17.5, "PBEsol": -39.7}, "core's_part_of_a_in_HSE06_MHz": -93.1, "axial_b_MHz": {"HSE06": -49.1, "DD-PBE0": -50.2, "r²SCAN": -45.8, "PBEsol": -51.9}, "principal_values_in_HSE06_MHz": [-179, -31.3, -31.3], "axis_of_b_in_HSE06": "0.58 0.58 0.58"}, {"nucleus": "¹³C", "count": 3, "role": "the one with the most spin in HSE06", "place_Å": "-1.34 0.73 -1.33", "neighbours": "3 C at 1.46 to 1.48 Å", "spin_on_each_atom": {"HSE06": 0.499, "DD-PBE0": 0.487, "r²SCAN": 0.499, "PBEsol": 0.444}, "spin_in_its_sphere_in_HSE06": {"s": 0.032, "p": 0.323}, "isotropic_a_MHz": {"HSE06": 79.0, "DD-PBE0": 73.6, "r²SCAN": 91.5, "PBEsol": 60.2}, "core's_part_of_a_in_HSE06_MHz": -34.9, "axial_b_MHz": {"HSE06": 29.8, "DD-PBE0": 29.2, "r²SCAN": 30.9, "PBEsol": 26.4}, "principal_values_in_HSE06_MHz": [139, 49.4, 49.0], "axis_of_b_in_HSE06": "-0.57 0.59 -0.57"}, {"nucleus": "¹³C", "count": 3, "place_Å": "-2.98 0.60 -2.98", "from_the_nearest_atom_with_the_most_spin_Å": 2.33, "neighbours": "4 C at 1.52 to 1.55 Å", "spin_on_each_atom": {"HSE06": 0.032, "DD-PBE0": 0.032, "r²SCAN": 0.033, "PBEsol": 0.032}, "spin_in_its_sphere_in_HSE06": {"s": 0.005, "p": 0.018}, "isotropic_a_MHz": {"HSE06": 19.0, "DD-PBE0": 18.9, "r²SCAN": 20.1, "PBEsol": 18.8}, "core's_part_of_a_in_HSE06_MHz": -1.6, "axial_b_MHz": {"HSE06": 1.95, "DD-PBE0": 1.93, "r²SCAN": 2.02, "PBEsol": 1.84}, "principal_values_in_HSE06_MHz": [22.9, 17.1, 17.0], "axis_of_b_in_HSE06": "0.59 -0.55 0.59"}, {"nucleus": "¹³C", "count": 6, "place_Å": "-1.17 2.41 -2.97", "from_the_nearest_atom_with_the_most_spin_Å": 2.34, "neighbours": "4 C at 1.53 to 1.55 Å", "spin_on_each_atom": {"HSE06": 0.025, "DD-PBE0": 0.025, "r²SCAN": 0.025, "PBEsol": 0.025}, "spin_in_its_sphere_in_HSE06": {"s": 0.004, "p": 0.014}, "isotropic_a_MHz": {"HSE06": 14.4, "DD-PBE0": 14.2, "r²SCAN": 15.2, "PBEsol": 13.8}, "core's_part_of_a_in_HSE06_MHz": -1.23, "axial_b_MHz": {"HSE06": 1.57, "DD-PBE0": 1.54, "r²SCAN": 1.6, "PBEsol": 1.44}, "principal_values_in_HSE06_MHz": [17.5, 12.9, 12.7], "axis_of_b_in_HSE06": "-0.51 0.62 -0.60"}, {"nucleus": "¹³C", "count": 3, "place_Å": "-2.08 -0.27 -2.08", "from_the_nearest_atom_with_the_most_spin_Å": 1.46, "neighbours": "4 C at 1.46 to 1.55 Å", "spin_on_each_atom": {"HSE06": -0.007, "DD-PBE0": -0.005, "r²SCAN": -0.008, "PBEsol": 0.001}, "spin_in_its_sphere_in_HSE06": {"s": -0.004, "p": -0.015}, "isotropic_a_MHz": {"HSE06": -11.4, "DD-PBE0": -10.5, "r²SCAN": -10.9, "PBEsol": -8.3}, "core's_part_of_a_in_HSE06_MHz": 1.41, "axial_b_MHz": {"HSE06": 0.53, "DD-PBE0": 0.55, "r²SCAN": 0.61, "PBEsol": 0.58}, "principal_values_in_HSE06_MHz": [-12.1, -11.7, -10.3], "axis_of_b_in_HSE06": "0.67 0.30 0.67"}, {"nucleus": "¹³C", "count": 6, "place_Å": "-2.07 1.50 -0.30", "from_the_nearest_atom_with_the_most_spin_Å": 1.48, "neighbours": "4 C at 1.48 to 1.56 Å", "spin_on_each_atom": {"HSE06": -0.005, "DD-PBE0": -0.003, "r²SCAN": -0.007, "PBEsol": 0.002}, "spin_in_its_sphere_in_HSE06": {"s": -0.003, "p": -0.013}, "isotropic_a_MHz": {"HSE06": -10.7, "DD-PBE0": -9.84, "r²SCAN": -10.2, "PBEsol": -7.53}, "core's_part_of_a_in_HSE06_MHz": 1.19, "axial_b_MHz": {"HSE06": 0.63, "DD-PBE0": 0.66, "r²SCAN": 0.7, "PBEsol": 0.7}, "principal_values_in_HSE06_MHz": [-11.6, -11.1, -9.47], "axis_of_b_in_HSE06": "-0.56 0.74 0.38"}, {"nucleus": "¹³C", "count": 3, "place_Å": "-1.18 -1.17 -2.95", "from_the_nearest_atom_with_the_most_spin_Å": 2.51, "neighbours": "4 C at 1.54 to 1.55 Å", "spin_on_each_atom": {"HSE06": 0.013, "DD-PBE0": 0.013, "r²SCAN": 0.014, "PBEsol": 0.013}, "spin_in_its_sphere_in_HSE06": {"s": 0.002, "p": 0.01}, "isotropic_a_MHz": {"HSE06": 7.08, "DD-PBE0": 7.1, "r²SCAN": 8.03, "PBEsol": 7.34}, "core's_part_of_a_in_HSE06_MHz": -0.95, "axial_b_MHz": {"HSE06": -0.73, "DD-PBE0": -0.71, "r²SCAN": -0.76, "PBEsol": -0.66}, "principal_values_in_HSE06_MHz": [7.83, 7.79, 5.63], "axis_of_b_in_HSE06": "0.67 0.67 -0.32"}, {"nucleus": "¹³C", "count": 6, "place_Å": "2.38 -1.16 0.61", "from_the_nearest_atom_with_the_most_spin_Å": 2.56, "neighbours": "4 C at 1.54 to 1.56 Å", "spin_on_each_atom": {"HSE06": 0.006, "DD-PBE0": 0.006, "r²SCAN": 0.007, "PBEsol": 0.007}, "spin_in_its_sphere_in_HSE06": {"s": 0.001, "p": 0.004}, "isotropic_a_MHz": {"HSE06": 4.17, "DD-PBE0": 4.24, "r²SCAN": 4.64, "PBEsol": 4.71}, "core's_part_of_a_in_HSE06_MHz": -0.4, "axial_b_MHz": {"HSE06": 0.65, "DD-PBE0": 0.64, "r²SCAN": 0.68, "PBEsol": 0.61}, "principal_values_in_HSE06_MHz": [5.47, 3.63, 3.41], "axis_of_b_in_HSE06": "0.83 0.20 0.52"}], "zero_field_splitting": {"about": "It's for H = D(Sz² − S(S+1)/3) + E(Sx² − Sy²), and has only the electrons' magnetic dipole interaction, in one spin-polarised determinant. That leaves out spin–orbit coupling, which matters beside heavier atoms, or where two spins share one atom or a diatomic. It isn't corrected for spin contamination, which can change it by tens of per cent. A D or an E under about 150 MHz can be wholly the supercell's, and where E is near D/3, D's sign means little. Unless symmetry makes it zero, a small E beside a large D is rough, and is given only as a bound. It missed its check against 8 measured centres in diamond, SiC and h-BN: HSE06's median error in D's size was 42%, with 6 too large, and PBEsol's was 23%.", "D_MHz": {"HSE06": 3339, "DD-PBE0": 3173, "r²SCAN": 3375, "PBEsol": 2708}, "size_of_E_MHz": {"HSE06": 0, "DD-PBE0": 0, "r²SCAN": 0, "PBEsol": 0}, "axis_in_HSE06": "0.58 0.58 0.58"}, "agreement_between_methods": {"about": "Each is against HSE06. The overlap is 1 − Σ|s − s′|/Σ(|s| + |s′|) over all atoms, and is 1 where their spins are the same. The counts and the mean are over the shells above that have a principal value of 5 MHz or more in HSE06, and the mean is of the changes' sizes, in the principal value whose axis lies nearest to that of HSE06's largest.", "DD-PBE0": {"overlap_of_the_atoms'_spins": 0.98, "shells_with_the_same_sign_of_a": "8 of 8", "same_strongest_shell": true, "mean_change_in_the_largest_principal_value_percent": 3}, "r²SCAN": {"overlap_of_the_atoms'_spins": 0.99, "shells_with_the_same_sign_of_a": "7 of 8", "same_strongest_shell": false, "mean_change_in_the_largest_principal_value_percent": 14}, "PBEsol": {"overlap_of_the_atoms'_spins": 0.92, "shells_with_the_same_sign_of_a": "8 of 8", "same_strongest_shell": true, "mean_change_in_the_largest_principal_value_percent": 13}}, "host_crystal": {"space_group": "Fd-3m", "primitive_cell_Å": ["0.0000 1.7799 -1.7799", "-1.7799 -1.7799 0.0000", "0.0000 1.7799 1.7799"], "supercell_matrix": [[-3, 0, 3], [-3, 0, -3], [-3, -6, -3]], "nearest_image_Å": 10.7}, "run_times": ["a rough start in PBEsol or PBEsol+U, an HSE06 relaxation, and the couplings in HSE06 and then in the three other methods, in VASP (216 atoms): 4,405 s on 16 vCPUs (AMD EPYC).", "a rough start in PBEsol or PBEsol+U and an HSE06 relaxation of the other state, in VASP (216 atoms): 2,308 s on 16 vCPUs (AMD EPYC)."]}